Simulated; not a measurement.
{"formula": "Y3Co2Al5", "space_group": "P4/mbm", "property": "orbital make-up of the electronic states", "method": {"name": "r²SCAN, with Löwdin's projections of the states", "program": "our DFT code", "known_error": "In our tests on 61 crystals, our DFT code and VASP agreed within 0.05 eV on a centre and 1 point on a share nine times in ten, but another choice of orbitals often changes a share by 10 to 60% of itself, and typically moves a centre by 0.1 eV, or by 0.3 for an early metal's d and 0.7 for a metal's p."}, "notes": ["Our DFT code projects the states on free atoms' orbitals, made orthogonal by Löwdin's method, and our own script averages over energy, so counts and shares are approximate.", "A shell's centre is the mean energy of the middle 80% of its filled states, over all its element's atoms, and its marks are the means around their 10% and 90% points. Its count includes its share of the bonds, so a formally empty shell has one too.", "Energies are from the Fermi level, and states are counted down to −12 eV, or −17 for Y 4d and Al 3p. A shell may have gaps between its marks, so its centre is a mean and needn't be a level. Weight in a distant band can pull a mark far out, and the centre too.", "Densities of states are of both spins, and are converged to about 5%, except beside narrow peaks and in dips. Those at the Fermi level are averaged over about 0.1 eV, so beside a steep edge they take in its tail.", "The rest of the states lies in shells that aren't named, such as most elements' outer s, or in no orbital, as between the atoms. Most metals' empty p shells aren't projected on, so their neighbours' counts and shares take in part of that weight.", "The d shell of Y is wide enough to take in part of the neighbours' states, so its weight in the filled states and at the Fermi level can be too high.", "The remaining notes are on the crystal's structure and ground state.", "r²SCAN puts the magnetic metals Cr, Fe and Co too low in energy beside many of their compounds, so one that has been made can seem unstable, most of all where that element is among its competing phases.", "r²SCAN can give a metal moments that are too large, or that the real one lacks, and can choose the wrong order."], "structure": {"cell": {"a": 9.589, "c": 4.039}, "sites": [["Y", "2a", 0, 0, 0], ["Y", "4g", 0.1767, 0.6767, 0], ["Co", "4g", 0.3842, 0.8842, 0], ["Al", "2c", 0, 0.5, 0.5], ["Al", "8j", 0.0684, 0.2313, 0.5]], "relaxed_in": "r²SCAN", "starting_structure": "a guess, made by putting other elements into another crystal's structure, and relaxing or resizing it with learned potentials"}, "values": {"filled_shells": {"Y 4d": {"electrons_per_atom": 2.2, "centre_eV": -2.15, "lower_mark_eV": -5.2, "upper_mark_eV": -0.4}, "Co 3d": {"electrons_per_atom": 8.0, "centre_eV": -1.5, "lower_mark_eV": -2.8, "upper_mark_eV": -0.5}, "Al 3p": {"electrons_per_atom": 2.3, "centre_eV": -2.74, "lower_mark_eV": -6.3, "upper_mark_eV": -0.6}}, "states_at_the_fermi_level_per_eV_per_atom": 0.58, "mean_states_per_eV_per_atom_in_ranges_from_the_fermi_level": {"−1.5 to 0 eV": 0.95, "−0.3 to 0 eV": 0.53, "0 to 0.3 eV": 0.35, "0 to 1.5 eV": 0.5}, "shares_at_the_fermi_level_percent": {"Y 4d": 38, "Co 3d": 30, "Al 3p": 27, "the rest": 5}, "states_at_the_fermi_level_per_eV_per_atom_of_its_element": {"Y 4d": 0.72, "Co 3d": 0.87, "Al 3p": 0.31}}, "ground_state": {"method": "r²SCAN", "program": "our DFT code", "energy_above_hull_meV_per_atom": 11, "magnetic_order": "antiferromagnetic"}, "notes_on_the_results": {"notes": ["Within 1.5 eV of the Fermi level the density of states, per eV and atom and averaged over about 0.1 eV, is highest (1.41) at the lower end of that range. Within 1.5 eV of the Fermi level it is lowest (0.26) at +0.25 eV."]}, "run_times": {"this_property": ["Our DFT code, r²SCAN single point with density of states (20 atoms, 144 k-points, 784-point k-mesh for the density of states, spin-polarised): 2.0 min on 16 vCPUs (AMD EPYC)."]}}